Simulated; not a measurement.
{"formula": "SrBiCuS3", "space_group": "P2_1/m", "property": "relaxed structure and formation energy", "method": {"name": "r²SCAN", "program": "dft", "known_error": "On compounds other than oxides and halides in our tests, it missed measured formation enthalpies by 0.06 eV per atom and volumes by 1.6% on average. Its competing phases and elements may have used any of our builds. Put on one zero, their energies agreed within 0.13 meV per atom in nine of ten, but about one magnetic run in fifty ended in another state."}, "notes": ["A learned potential took the relaxation's first steps, and DFT finished it. No distortion of lower symmetry was looked for, except any that an order of spins or orbitals brings, so the crystal may be unstable against one.", "The values with spin–orbit coupling rest on a further run, with no atom moved. All the others leave it out. In our tests on four compounds of Pb, formation energies lay 0.12 eV per atom below measured enthalpies on average without the coupling, and 0.03 below with it.", "The hull is built from a list of measured and predicted phases of these elements, in the same method. Most of those were relaxed by a learned potential and then loosely by DFT, which in a few left the potential's cell as it was.", "In our tests the cohesive energies of 22 transition metals missed by 0.4 eV per atom on average, and a compound carries its elements' errors in proportion.", "Without spin–orbit coupling, which lowers free atoms of Tl, Pb, Bi and Po, the cohesive energy is too high.", "A label such as S1 counts that element's sites, in the structure's order.", "Its two gaps alone don't show whether spin–orbit coupling has inverted the bands.", "r²SCAN puts Cu's and Ag's filled d levels too high, so such a compound's gap is typically 0.6 to 1.1 eV too narrow, and can close.", "With spin–orbit coupling a gap in r²SCAN is usually too narrow, unless the bands are inverted, so it needn't be nearer the real one than the gap without."], "values": {"formation_energy_eV_per_atom": -1.053, "energy_above_hull_meV_per_atom": 15, "cohesive_energy_eV_per_atom": 3.86, "band_gap_eV": 1.19, "gap_is_direct": false, "least_direct_gap_eV": 1.2, "density_g_per_cm3": 5.32, "volume_Å3_per_atom": 23.72, "magnetic_order": "none", "formation_energy_with_spin_orbit_eV_per_atom": -0.992, "band_gap_with_spin_orbit_eV": 0.54, "least_direct_gap_with_spin_orbit_eV": 0.56, "dimensions_of_bonding": 3, "is_polar": false, "nearest_neighbours_Å": {"Cu–S": 2.37, "Bi–S": 2.79, "Sr–S": 3.04}, "neighbours": {"Sr": "7 S at 3.04 to 3.15 Å", "Bi": "6 S (1 at 2.79, 4 at 2.83 and 1 at 2.84 Å) [BiS₆ octahedron, angles 87 to 97°]", "Cu": "4 S (1 at 2.37, 1 at 2.40 and 2 at 2.41 Å) and 2 Cu at 2.64 Å [CuS₄ tetrahedron, angles 101 to 113°]", "S1": "1 Cu at 2.40 Å, 2 Bi at 2.83 Å and 3 Sr (2 at 3.09 and 1 at 3.15 Å)", "S2": "3 Bi (2 at 2.83 and 1 at 2.84 Å) and 2 Sr at 3.05 Å", "S3": "3 Cu (1 at 2.37 and 2 at 2.41 Å), 1 Bi at 2.79 Å and 2 Sr at 3.04 Å"}, "shortest_distances_of_other_pairs_Å": {"Sr–Cu": 3.29, "Bi–Cu": 3.35, "Sr–Sr": 3.97, "Bi–Bi": 3.97}, "lowest_mixture_of_other_formulas": [{"formula": "Sr4Bi6S13", "space_group": "P2_1/m", "share_of_atoms": 0.639, "formation_energy_eV_per_atom": -1.153, "structure_is_by_analogy": true}, {"formula": "Cu3S2", "space_group": "P-42_1m", "share_of_atoms": 0.208, "formation_energy_eV_per_atom": -0.267, "structure_is_by_analogy": true}, {"formula": "SrS", "space_group": "Fm-3m", "share_of_atoms": 0.111, "formation_energy_eV_per_atom": -2.464, "structure_is_from": "the Materials Project"}, {"formula": "Cu", "share_of_atoms": 0.042}], "energy_above_that_mixture_meV_per_atom": 13}, "structure": {"cell": {"a": 8.471, "b": 3.974, "c": 8.665, "beta": 102.6}, "sites": [["Sr", "2e", 0.178, 0.25, 0.2358], ["Bi", "2e", 0.6661, 0.25, 0.1688], ["Cu", "2e", 0.08, 0.25, 0.5825], ["S", "2e", 0.1057, 0.25, 0.8637], ["S", "2e", 0.5728, 0.25, 0.8331], ["S", "2e", 0.7949, 0.25, 0.4936]], "relaxed_in": "r²SCAN", "before_relaxation": {"source": "a calculated one from the Alexandria database", "space_group": "P2_1/m", "cell": {"a": 8.504, "b": 3.989, "c": 8.707, "beta": 102.4}, "sites": [["Sr", "2e", 0.1765, 0.25, 0.2358], ["Bi", "2e", 0.6657, 0.25, 0.1689], ["Cu", "2e", 0.0809, 0.25, 0.5837], ["S", "2e", 0.1058, 0.25, 0.8647], ["S", "2e", 0.5739, 0.25, 0.8342], ["S", "2e", 0.794, 0.25, 0.4945]]}}, "notes_on_the_results": {"notes": ["Through its 7 S, Sr shares faces with 2 Sr, edges with 2 Sr, 4 Bi and 3 Cu, and corners with 6 Bi and 3 Cu. Through its 6 S, Bi shares edges with 4 Sr, 4 Bi and 2 Cu, and corners with 6 Sr and 1 Cu. Through its 4 S, Cu shares edges with 3 Sr, 2 Bi and 2 Cu, and corners with 3 Sr, 1 Bi and 2 Cu (Cu–S–Cu 111°).", "The formation energy is relative to fcc Sr (ferromagnetic in r²SCAN, unlike the real metal; the moments lower that metal by about 8 meV per Sr atom), rhombohedral Bi, fcc Cu and orthorhombic S₈.", "The crystal lies 15 meV per atom above another structure of this formula, one built by analogy with a form of SrLaCuS₃, in space group Pnma. That structure has a formation energy of −1.068 eV per atom and 22.5 Å³ per atom, and is listed with 24 atoms in its primitive cell. On its own mesh of k-points, that structure's gap is 1.3 eV in r²SCAN.", "No moments survive from a start with parallel spins.", "The band gap is indirect, from the zone-boundary point k = (0, 0, 0.5) to the zone-boundary point k = (0.5, 0, −0.5). The least direct gap lies at the zone-boundary point k = (0.5, 0, −0.5). Here k is in the reciprocal axes of the conventional cell."]}, "run_times": {"relaxation_and_ground_state": ["The learned potential PET-MAD, first guess at the structure, which DFT may not use (12 atoms): 16 s on 4 vCPUs (Intel Xeon).", "r²SCAN single point, 3 runs (12 atoms): from 9 s (24 k-points) to 23 s (150 k-points) on 4 vCPUs (AMD EPYC), summing to 45 s.", "r²SCAN relaxation (12 atoms, 36 k-points, 5 steps): 15 s on 4 vCPUs (AMD EPYC).", "r²SCAN single point with band energies (12 atoms, 36 k-points, bands at 93 k-points): 13 s on 16 vCPUs (AMD EPYC).", "r²SCAN single point with band energies (12 atoms, 36 k-points, bands at 34 k-points): 16 s on 4 vCPUs (AMD EPYC).", "r²SCAN+SOC single point with band energies, 2 runs (12 atoms, 24 k-points): 11 s (bands at 14 k-points) and 11 s (with a search for the band edges over many further k-points) on 16 vCPUs (AMD EPYC).", "Together these used 15 vCPU-minutes."]}}